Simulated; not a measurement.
{"formula": "Na2AuBi", "space_group": "Cmcm", "property": "orbital make-up of the electronic states", "method": {"name": "r²SCAN+rVV10, with Löwdin's projections of the states", "program": "our DFT code", "known_error": "In our tests on 61 crystals, our DFT code and VASP agreed within 0.05 eV on a centre and 1 point on a share nine times in ten, but another choice of orbitals often changes a share by 10 to 60% of itself, and typically moves a centre by 0.1 eV, or by 0.3 for an early metal's d and 0.7 for a metal's p."}, "notes": ["Our DFT code projects the states on free atoms' orbitals, made orthogonal by Löwdin's method, and our own script averages over energy, so counts and shares are approximate.", "A shell's centre is the mean energy of the middle 80% of its filled states, over all its element's atoms, and its marks are the means around their 10% and 90% points. Its count includes its share of the bonds, so a formally empty shell has one too.", "Energies are from the valence-band top, and states are counted down to −12 eV, or −17 for Bi 6s and Bi 6p. A shell may have gaps between its marks, so its centre is a mean and needn't be a level. Weight in a distant band can pull a mark far out, and the centre too.", "The shares of the highest filled and the lowest empty state are means over any states that are degenerate with them. Those within 0.3 eV can differ, since a flatter band nearby can outweigh that state.", "These states are calculated without spin–orbit coupling, which would split Au 5d and Bi 6p, and could mix or swap the make-up of the band edges.", "The remaining notes are on the crystal's structure and ground state.", "The ground state's two gaps alone don't show whether spin–orbit coupling has inverted the bands.", "Without spin–orbit coupling, the gap in r²SCAN+rVV10 of a compound of Pb, Bi or Po can be far wider than the real one, as it is in PbTe and Bi₂Te₃.", "With spin–orbit coupling a gap in r²SCAN+rVV10 is usually too narrow, unless the bands are inverted, so it needn't be nearer the real one than the gap without."], "caution": "Some of these results are doubtful; see the notes after them.", "values": {"filled_shells": {"Au 5d": {"electrons_per_atom": 9.8, "centre_eV": -4.02, "lower_mark_eV": -4.9, "upper_mark_eV": -2.9}, "Bi 6s": {"electrons_per_atom": 1.8, "centre_eV": -10.67, "lower_mark_eV": -11.1, "upper_mark_eV": -7.0}, "Bi 6p": {"electrons_per_atom": 4.2, "centre_eV": -1.87, "lower_mark_eV": -4.6, "upper_mark_eV": -0.5}}, "shares_within_0.3_eV_of_the_valence_band_top_percent": {"Bi 6p": 60, "Au 5d": 23, "the rest": 17}, "shares_within_0.3_eV_of_the_conduction_band_bottom_percent": {"Bi 6p": 8, "Bi 6s": 3, "Au 5d": 1, "the rest": 89}, "shares_of_the_highest_filled_state_percent": {"Bi 6p": 39, "Au 5d": 39, "the rest": 23}, "shares_of_the_lowest_empty_state_percent": {"Bi 6s": 3, "Au 5d": 1, "Bi 6p": 1, "the rest": 96}}, "structure": {"cell": {"a": 9.35, "b": 7.644, "c": 5.822}, "sites": [["Na", "8g", 0.1798, 0.3265, 0.25], ["Au", "4a", 0, 0, 0], ["Bi", "4c", 0, 0.6913, 0.25]], "relaxed_in": "r²SCAN+rVV10", "starting_structure": "a calculated one from the Materials Project"}, "ground_state": {"method": "r²SCAN+rVV10", "program": "our DFT code", "energy_above_hull_meV_per_atom": 0, "magnetic_order": "none"}, "notes_on_the_results": {"notes": ["The rest of the states lies in shells that aren't named, such as most elements' outer s, or in no orbital, as between the atoms. At the conduction-band bottom it is so large that the named shells are a poor description. Most metals' empty p shells aren't projected on, so their neighbours' counts and shares take in part of that weight.", "The remaining notes are on the crystal's structure and ground state.", "Learned potentials relaxed some other structures of this formula and put them higher, and DFT didn't calculate them, so one may still be lower."]}, "run_times": {"this_property": ["Our DFT code, r²SCAN+rVV10 single point with density of states (8 atoms, 5×5×5 k-mesh, 10×10×10 k-mesh for the density of states): 13 s on 16 vCPUs (AMD EPYC)."]}}